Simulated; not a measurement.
{"formula": "Ca4Ni", "space_group": "Ibam", "property": "magnetic ground state among collinear orders", "method": {"name": "r²SCAN", "program": "dft", "known_error": "On metals of V to Ni other than oxides and halides in our tests, it told rightly whether a magnet has a net moment or is an antiferromagnet in 82 of 96, made strong magnets' net moments 14% too large on average, and gave moments to 13 of 22 that have no magnetic order. Its competing phases and elements may have used any of our builds. Put on one zero, their energies agreed within 0.13 meV per atom in nine of ten, but about one magnetic run in fifty ended in another state."}, "notes": ["The moments are spins alone, and a site's is that within a sphere whose radius is about 0.4 of its atom's shortest bond.", "The polarisation is averaged over about 0.1 eV.", "Moments that are too large can reverse the polarisation's sign, as they do in iron.", "In our tests r²SCAN made most magnetic metals' net moments too large, a few by over half. A weak moment can be several times too large, and even a large one may not be real."], "caution": "Some of these results are doubtful; see the notes after them.", "values": {"magnetic_order": "ferrimagnetic", "kind_of_order_is_decided_in_this_method": false, "net_moment_μB_per_formula_unit": 0.05, "magnetisation_T": 0.004, "site_moments_μB": {"Ni": 0.23}, "spin_polarisation_at_fermi_level_percent": 12, "list_of_orders": [{"order": "parallel spins on Ni", "energy_meV_per_magnetic_atom": 0}, {"order": "spins opposed in all of the Ni–Ni pairs at 7.23 Å and half at 8.12 Å", "energy_meV_per_magnetic_atom": 0.5}, {"order": "spins opposed in none of the Ni–Ni pairs at 7.23 Å and all at 8.12 Å", "energy_meV_per_magnetic_atom": 0.9}, {"order": "no moments", "energy_meV_per_magnetic_atom": 9.6}]}, "structure": {"cell": {"a": 7.225, "b": 14.537, "c": 6.425}, "sites": [["Ca", "8j", 0.1495, 0.1653, 0], ["Ca", "8j", 0.1965, 0.427, 0], ["Ni", "4a", 0, 0, 0.25]], "relaxed_in": "r²SCAN", "starting_structure": "a calculated one from the Alexandria database"}, "ground_state": {"method": "r²SCAN", "program": "dft", "energy_above_hull_meV_per_atom": 69}, "notes_on_the_results": {"notes": ["By their coarse meshes of k-points, the list's energies can be several meV off.", "Another structure of this formula, one from Alexandria in space group Pm-3m, lies 21 meV per atom below the crystal.", "The magnetic order is undecided, since the lowest states are too close to rank with confidence. The values are for one of them. The sites' moments are largely cancelled by an opposed spin that is spread over the other atoms and between them. DFT often gives a metal weak moments that the real one lacks, so this one's may not be real.", "This is the lowest state found from nine collinear starts. The list's distances and energies, per Ni, are from rougher runs with fewer k-points, on the structure relaxed from parallel spins. With the full k-points, and relaxed only where that promised a gain, the best other state whose large spins aren't parallel lies 0.9 meV per Ni higher."]}}